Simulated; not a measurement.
{"formula": "ZrTiRh2", "space_group": "Cmcm", "property": "relaxed structure and formation energy", "method": {"name": "r²SCAN", "program": "dft", "known_error": "On alloys and other crystals with few anions or none in our tests, it missed measured formation enthalpies by 0.05 eV per atom and volumes by 1.5% on average. Its competing phases and elements may have used one too. Put on one zero, their energies agreed within 0.13 meV per atom in nine of ten, but about one magnetic run in fifty ended in another state."}, "notes": ["A learned potential took the relaxation's first steps, and DFT finished it. No distortion of lower symmetry was looked for, except any that an order of spins or orbitals brings, so the crystal may be unstable against one.", "The hull is built from a list of measured and predicted phases of these elements, in the same method. Most of those were relaxed by a learned potential and then loosely by DFT, which in a few left the potential's cell as it was.", "In our tests the cohesive energies of 22 transition metals missed by 0.4 eV per atom on average, and a compound carries its elements' errors in proportion.", "The states at the Fermi level are averaged over about 0.1 eV.", "A label such as Rh1 counts that element's sites, in the structure's order.", "The formation energy is relative to ω-Zr (lower in r²SCAN than its usual form), ω-Ti (lower in r²SCAN than its usual form) and fcc Rh.", "Our list of phases has no other structure of this formula, so none was compared."], "values": {"formation_energy_eV_per_atom": -0.873, "energy_above_hull_meV_per_atom": 0, "cohesive_energy_eV_per_atom": 6.19, "band_gap_eV": 0.0, "states_at_fermi_level_per_eV_per_atom": 0.49, "unenhanced_sommerfeld_coefficient_mJ_per_K2_per_mol_of_atoms": 1.16, "density_g_per_cm3": 8.69, "volume_Å3_per_atom": 16.48, "magnetic_order": "none", "dimensions_of_bonding": 3, "is_polar": false, "nearest_neighbours_Å": {"Ti–Rh": 2.57, "Zr–Rh": 2.75}, "neighbours": {"Zr": "7 Rh (4 at 2.75, 1 at 2.78 and 2 at 3.07 Å), 6 Zr (2 at 3.20 and 4 at 3.49 Å) and 2 Ti at 3.36 Å", "Ti": "8 Rh (2 at 2.57, 2 at 2.65 and 4 at 2.69 Å), 4 Ti (2 at 3.06 and 2 at 3.20 Å) and 2 Zr at 3.36 Å", "Rh1": "2 Ti at 2.57 Å, 5 Zr (4 at 2.75 and 1 at 2.78 Å) and 2 Rh at 2.99 Å", "Rh2": "6 Ti (2 at 2.65 and 4 at 2.69 Å), 6 Rh (4 at 2.99 and 2 at 3.20 Å) and 2 Zr at 3.07 Å"}, "lowest_mixture_of_other_formulas": [{"formula": "Zr2TiRh3", "space_group": "Immm", "share_of_atoms": 0.75, "formation_energy_eV_per_atom": -0.881, "structure_is_from": "Alexandria"}, {"formula": "TiRh", "space_group": "Cmcm", "share_of_atoms": 0.25, "formation_energy_eV_per_atom": -0.814, "structure_is_by_analogy": true}], "energy_above_that_mixture_meV_per_atom": -9}, "structure": {"cell": {"a": 3.201, "b": 19.056, "c": 4.324}, "sites": [["Zr", "4c", 0, 0.1918, 0.25], ["Ti", "4c", 0, 0.943, 0.25], ["Rh", "4c", 0, 0.3377, 0.25], ["Rh", "4c", 0, 0.5541, 0.25]], "relaxed_in": "r²SCAN", "before_relaxation": {"source": "a guess, made by putting other elements into another crystal's structure, and relaxing or resizing it with learned potentials", "space_group": "Cmcm", "cell": {"a": 3.198, "b": 18.83, "c": 4.399}, "sites": [["Zr", "4c", 0, 0.1915, 0.25], ["Ti", "4c", 0, 0.9424, 0.25], ["Rh", "4c", 0, 0.3366, 0.25], ["Rh", "4c", 0, 0.5547, 0.25]]}}, "notes_on_the_results": {"notes": ["The relaxed crystal is itself among the listed phases, one built by analogy with a form of HfZrRh₂.", "No lower state came from starting with parallel or opposed spins."]}, "run_times": {"relaxation_and_ground_state": ["The learned potential PET-MAD, first guess at the structure, which DFT may not use (8 atoms): 14 s on 4 vCPUs (AMD EPYC).", "r²SCAN single point, 8 runs (8 atoms): from 12 s (336 k-points, light settings) to 32 s (336 k-points, spin-polarised, light settings) on 4 vCPUs (AMD EPYC), summing to 3.1 min.", "r²SCAN single point, 4 runs (16 atoms, spin-polarised, light settings): from 17 s to 20 s (both of those: 168 k-points) on 16 vCPUs (AMD EPYC), summing to 73 s.", "r²SCAN relaxation, 2 runs (8 atoms): 15 s (336 k-points, 6 steps) and 22 s (630 k-points, 5 steps) on 16 vCPUs (AMD EPYC).", "r²SCAN single point with band energies (8 atoms, 384 k-points, bands at 292 k-points): 10 s on 16 vCPUs (AMD EPYC).", "Together these used 45 vCPU-minutes."]}}